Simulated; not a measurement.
{"formula": "PdPtGe2", "space_group": "P-3m1", "property": "Bader charges", "method": {"name": "r²SCAN, with Bader's analysis of the density", "program": "our DFT code", "known_error": "In our tests on over 100 crystals, our DFT code's and VASP's mean charges of an element differed by 0.01 e in the median, and by about 0.3 e at most, in perchlorates, where our DFT code's match a calculation with all the electrons."}, "notes": ["A Bader charge is not an oxidation state: in a salt it's usually smaller, and in an alloy it also counts how the atoms share the space.", "Our own script averages the atoms' charges, and gives any maximum of the density on a bond between two like atoms of a non-metal or metalloid to those atoms.", "Electrons between the atoms, as in an electride, count as an atom's unless the density has a maximum there.", "The values leave out spin–orbit coupling."], "caution": "The crystal's structure or ground state is in some doubt; see the notes after the results.", "values": {"mean_charges_e": {"Pd": -0.3, "Pt": -0.75, "Ge": 0.53}, "mean_basin_volumes_Å3": {"Pd": 17.5, "Pt": 20.1, "Ge": 15.3}}, "structure": {"cell": {"a": 3.813, "c": 5.413}, "sites": [["Pd", "1a", 0, 0, 0], ["Pt", "1b", 0, 0, 0.5], ["Ge", "2d", "1/3", "2/3", 0.2565]], "relaxed_in": "r²SCAN", "starting_structure": "a calculated one from the Alexandria database"}, "ground_state": {"method": "r²SCAN", "program": "our DFT code", "energy_above_hull_meV_per_atom": 69, "magnetic_order": "none"}, "notes_on_the_results": {"notes": ["The remaining notes are on the crystal's structure and ground state.", "The crystal's relaxation began in space group P-1 with 4 atoms in the primitive cell, and ended within 0.03 Å of the higher symmetry of space group P-3m1.", "The crystal lies 69 meV per atom above another structure of this formula, one from OQMD in space group P2_1/m."]}, "run_times": {"this_property": ["Our DFT code, r²SCAN single point with Bader charges (4 atoms, 3,300 k-points): 18 s on 16 vCPUs (Intel Xeon)."]}}